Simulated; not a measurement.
{"step": "AlI2* + CuI* → AlI3* + Cu*", "face": "θ-CuAl₂(101)", "about": "Part of a network of reactions for the thermal atomic layer deposition of CuAl2 on itself. The slab was cut from the crystal at rev-vdW-DF2's lattice (a = 6.044, c = 4.870 Å), and is 6.3 Å thick, with its lowest 42% of atoms held and Al and Cu outermost. In rev-vdW-DF2 its surface energy is 20% above that of the lowest face that was tried, (001), at chemical potentials midway between those of the film's equilibria with its two neighbouring solids. By rev-vdW-DF2's static energies this ending would take up more Al even at the film's Al-poor limit, so a lone fragment here binds to a face that would probably be partly covered. The film is taken to be this form of the crystal, though it may grow in another, or be amorphous.", "method": "Plane-wave PAW DFT in our DFT code. rev-vdW-DF2 made the structures and vibrations, from starts that learned potentials proposed, and r²SCAN+rVV10, optB88-vdW and RPBE are single points on those structures. optB88-vdW is close kin to rev-vdW-DF2, so their agreement shows little, and RPBE has no dispersion, so it binds large fragments too weakly. A star marks what is adsorbed. Each fragment is alone in its cell on a clean face, where a film that grows is crowded and rough. Energies are electronic, with no zero-point energy unless they say so. The slab is Al48Cu24, with its lowest 30 atoms held, in a cell of 1.41 nm² by 22.5 Å, with a dipole correction. Its k-mesh is 2×2 shifted for structures and 3×3 shifted for energies, which are extrapolated from a Gaussian smearing of 0.2 eV. Each energy had a search for lower electronic states. rev-vdW-DF2's also tested for a magnet, and the other methods have spin only where it found one. Wavenumbers are with the slab held still, so by the reduced mass the stretch of a bond to one of its atoms is too low, by up to about half where that atom is much the lighter. Reactants and products are each at their lowest found, and apart, from runs that aren't among those timed here. For a metal complex that any cycle doses, a whole silane, H2, O2, O3 and N2O, that is only among the forms in which it lands from the gas. Atoms count as bonded within 1.22 times the sum of their covalent radii plus 0.1 Å, and hollows of different stacking aren't told apart.", "search": "The learned potential PET-MAD began 18 scans and 40 guesses with the bonds half made, and refined the lowest, which it also tried at 24 other places. Another learned potential climbed from 32 copies of the lowest tops. DFT tried 3 of the lowest paths, and a lower one may exist. Moves between sites and conformers are taken to be faster than the step. One calculator jumped between all these structures, which is the likely cause of any warning on its trajectory's energy.", "known_errors": ["Against 15 barriers of small molecules on Ru, Rh, Ir and NiAl, derived from measurements (three are those of functionals that match molecular beams, one of them RPBE), the mean absolute error was 0.41 eV (46% of the mean size) in rev-vdW-DF2, 0.50 (55%) in r²SCAN+rVV10, 0.35 (39%) in optB88-vdW and 0.16 (18%) in RPBE. On average rev-vdW-DF2 put the 7 from the gas 0.56 eV (77%) too low, the 5 splittings on the surface 0.29 eV (31%) too low and the 3 recombinations 0.28 eV (22%) too high. In rev-vdW-DF2, 29 differences between them of over 0.2 eV (0.87 on average) were 58% off, and 86% had the right sign. So rev-vdW-DF2 missed our pass mark (0.2 eV and 25%, with differences under 50% off and 85% right in sign). RPBE met it. Trends between faces are barely tested. No measured case had a halogen, a precursor or a large ligand, or was on Mo or a silicide.", "In all 26 whole reactions that were checked against tabulated enthalpies (of metal halides, carbonyls and RuO₄), all four methods put the way from the gaseous precursor to the film too far uphill, by a mean 1.6 to 1.9 eV a molecule (47% to 57% of the mean size). Their spread doesn't show this error, and how it's shared among the steps is unknown.", "A random 162 steps were searched again on PET-MAD alone, about three times as hard and from another seed. In rev-vdW-DF2 its top was over 0.1 eV lower (about 14% of a typical barrier) in 24, and that much higher in 11. Only 10 of the lower ones were converged saddles that lead to the products, and those were at most 0.5 eV lower.", "As a test of the program alone, VASP made r²SCAN+rVV10 single points on the same structures for 1099 steps of smaller fragments without spin. Its barriers differed from our DFT code's by a mean 0.004 eV (0.6% of their mean size), and by at most 0.03."], "outcome": "On the lowest proposed path DFT couldn't converge this step's saddle, so the barrier is only an estimate, which may be too high or too low. The top is no stationary point: DFT relaxed it with its reacting coordinates held where PET-MAD's path was highest, and with springs on any other bond within the adsorbate that was about to part. ", "reaction_energy_eV": {"rev-vdW-DF2": -0.01, "r²SCAN+rVV10": 0.05, "optB88-vdW": -0.04, "RPBE": 0.03, "range": "0.09 eV, of values near zero (0.09 eV without RPBE)", "signs": "differ"}, "in_rev-vdW-DF2": {"apart": {"AlI2*": "Al to 1 Al and 1 Cu; I to 1 Al", "CuI*": "Cu to 5 Al and 1 Cu; I to 1 Al", "AlI3*": "Al to 1 Al and 1 Cu; I to 1 Al (×2)", "Cu*": "Cu to 5 Al and 1 Cu"}, "at_the_top": {"bonds_to_the_slab_Å": {"Al1–Cu(s)": [2.28], "Al1–Al(s)": [3.15], "I3–Al(s)": [2.81], "Cu4–Al(s)": [2.36, 2.46, 2.58, 2.69, 2.94], "Cu4–Cu(s)": [2.79], "I5–Al(s)": [2.69], "I5–Cu(s)": [2.81]}, "own_bonds_Å": {"Al1–I2": 2.51, "Al1–I3": 2.72}, "bader_charge_e": -1.17, "bader_charges_e": {"Al1": 1.58, "I2": -0.69, "I3": -0.69, "Cu4": -0.83, "I5": -0.54}, "work_function_eV": {"clean": 4.6, "with_it": 4.61}, "d_band_centre_of_the_bonded_atoms_when_clean_eV": -3.3, "largest_move_of_a_slab_atom_Å": 0.34, "wavenumbers_cm-1": "18i 9 17 21 44 49 64 86 90 92 102 111 160 231 396"}}, "run_times": ["a search for a fragment's poses with the learned potential PET-MAD (75 atoms): 286 s on 16 vCPUs (AMD EPYC).", "a search for a step's saddles with the learned potential PET-MAD (77 atoms): 665 s on 16 vCPUs (Intel Xeon).", "rev-vdW-DF2 search for a saddle and its ends in our DFT code, with the learned potential PET-MAD choosing the steps, 2 runs (77 atoms): 966 to 3,641 s each on 16 vCPUs (AMD EPYC, Intel Xeon).", "rev-vdW-DF2 relaxation of a slab in our DFT code (72 atoms): 53 s on 16 vCPUs (Intel Xeon).", "rev-vdW-DF2 single point on a slab in our DFT code, with a search for lower electronic states, 3 runs (72 to 77 atoms): 18 to 276 s each on 16 vCPUs (AMD EPYC, Intel Xeon).", "r²SCAN+rVV10 single point on a slab in our DFT code, with a search for lower electronic states, 2 runs (72 to 77 atoms): 101 to 152 s each on 16 vCPUs (AMD EPYC, Intel Xeon).", "optB88-vdW single point on a slab in our DFT code, with a search for lower electronic states, 2 runs (72 to 77 atoms): 28 to 43 s each on 16 vCPUs (AMD EPYC).", "RPBE single point on a slab in our DFT code, with a search for lower electronic states, 2 runs (72 to 77 atoms): 21 to 138 s each on 16 vCPUs (AMD EPYC, Intel Xeon).", "searches for saddles and their ends with a learned potential, and not DFT (77 atoms): 28 s on one shared H100.", "rev-vdW-DF2 force constants of an adsorbate by finite differences in our DFT code (77 atoms): 246 s on 16 vCPUs (AMD EPYC)."]}